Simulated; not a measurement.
{"step": "Co(CH3C(CH2)CH3)Cl* → CoCl* + CH3C(CH2)CH3*", "face": "CoAl(110)", "about": "Part of a network of reactions for the thermal atomic layer deposition of CoAl on itself. The slab was cut from the crystal at rev-vdW-DF2's lattice (a = 2.839 Å), and is 6.2 Å thick, with its lowest 50% of atoms held and Al and Co outermost. It's the face that NiAl and RhAl have lowest in rev-vdW-DF2, and its surface energy is 5% above that of CoAl's own lowest, (210), at the middle of the film's range of chemical potentials. In rev-vdW-DF2's tests of this slab with Cl, CO and an adatom, a finer k-mesh than the energies' moved an energy of adsorption by up to 0.02 eV (0.8%), a wider cell (where the site was the same) by 0.006 eV (0.3%), and more held layers by 0.04 eV (1.9%), where the percentages are of those energies' mean size. The clean slab has no moment in rev-vdW-DF2, but r²SCAN+rVV10 has a magnetic state that is 41 meV an atom lower, which isn't used.", "method": "Plane-wave PAW DFT in our DFT code. rev-vdW-DF2 made the structures and vibrations, from starts that learned potentials proposed, and r²SCAN+rVV10, optB88-vdW and RPBE are single points on those structures. optB88-vdW is close kin to rev-vdW-DF2, so their agreement shows little, and RPBE has no dispersion, so it binds large fragments too weakly. A star marks what is adsorbed. Each fragment is alone in its cell on a clean face, where a film that grows is crowded and rough. Energies are electronic, with no zero-point energy unless they say so. The slab is Al32Co32, with its lowest 32 atoms held, in a cell of 0.91 nm² by 25 Å, with a dipole correction. Its k-mesh is 2×2 shifted for structures and 3×3 shifted for energies, which are extrapolated from a Gaussian smearing of 0.2 eV. Each energy had a search for lower electronic states. rev-vdW-DF2's also tested for a magnet, and the other methods have spin only where it found one. Wavenumbers are with the slab held still, so by the reduced mass the stretch of a bond to one of its atoms is too low, by up to about half where that atom is much the lighter. Reactants and products are each at their lowest found, and apart, from runs that aren't among those timed here. Atoms count as bonded within 1.22 times the sum of their covalent radii plus 0.1 Å, and hollows of different stacking aren't told apart.", "search": "The learned potential PET-MAD began 32 scans, and refined the lowest, which it also tried at 24 other places. Another learned potential climbed from 32 copies of the lowest tops. DFT tried 4 of the lowest paths, and a lower one may exist. Moves between sites and conformers are taken to be faster than the step. One calculator jumped between all these structures, which is the likely cause of any warning on its trajectory's energy.", "known_errors": ["Against 15 barriers of small molecules on Ru, Rh, Ir and NiAl, derived from measurements (three are those of functionals that match molecular beams, one of them RPBE), the mean absolute error was 0.41 eV (46% of the mean size) in rev-vdW-DF2, 0.50 (55%) in r²SCAN+rVV10, 0.35 (39%) in optB88-vdW and 0.16 (18%) in RPBE. On average rev-vdW-DF2 put the 7 from the gas 0.56 eV (77%) too low, the 5 splittings on the surface 0.29 eV (31%) too low and the 3 recombinations 0.28 eV (22%) too high. In rev-vdW-DF2, 29 differences between them of over 0.2 eV (0.87 on average) were 58% off, and 86% had the right sign. So rev-vdW-DF2 missed our pass mark (0.2 eV and 25%, with differences under 50% off and 85% right in sign). RPBE met it. Trends between faces are barely tested. No measured case had a halogen, a precursor or a large ligand, or was on Mo or a silicide.", "In all 26 whole reactions that were checked against tabulated enthalpies (of metal halides, carbonyls and RuO₄), all four methods put the way from the gaseous precursor to the film too far uphill, by a mean 1.6 to 1.9 eV a molecule (47% to 57% of the mean size). Their spread doesn't show this error, and how it's shared among the steps is unknown.", "A random 162 steps were searched again on PET-MAD alone, about three times as hard and from another seed. In rev-vdW-DF2 its top was over 0.1 eV lower (about 14% of a typical barrier) in 24, and that much higher in 11. Only 10 of the lower ones were converged saddles that lead to the products, and those were at most 0.5 eV lower.", "As a test of the program alone, VASP made r²SCAN+rVV10 single points on the same structures for 1099 steps of smaller fragments without spin. Its barriers differed from our DFT code's by a mean 0.004 eV (0.6% of their mean size), and by at most 0.03."], "outcome": "The top is a saddle that was converged on DFT's forces, with a negative curvature along its mode. DFT relaxations from its two sides gave the structures before and after it. Those could stop at 0.05 eV/Å, so either may be a shelf and no true minimum.", "top_above_the_reactants_eV": {"rev-vdW-DF2": 0.69, "optB88-vdW": 0.74, "RPBE": 0.88}, "reaction_energy_eV": {"rev-vdW-DF2": -0.23, "optB88-vdW": -0.18, "RPBE": -0.39, "signs": "agree"}, "rates": {"about": "By transition-state theory, at kT/h over the highest in free energy of the top and the two sides, with no tunnelling, diffusion or count of equivalent paths. Where two fragments meet, a constant is per site, and is to be multiplied by both coverages. The adsorbate's atoms vibrate harmonically on a rigid slab, with imaginary modes and those under 50 cm⁻¹ raised to that, which understates the entropy of what is loosely bound.", "°C": [200, 300, 400], "forward": {"rev-vdW-DF2_zero_point_change_to_the_top_eV": -0.04, "rev-vdW-DF2_prefactor_over_the_top_at_300_°C_per_s": "1.1e+12", "log10_rate_constant_per_s": {"rev-vdW-DF2": [5.0, 6.3, 7.1], "r²SCAN+rVV10": [3.6, 5.1, 6.1], "optB88-vdW": [4.6, 5.9, 6.8], "RPBE": [3.1, 4.6, 5.7], "range": [1.9, 1.7, 1.4], "range_without_RPBE": [1.4, 1.2, 1.0]}}, "backward": {"rev-vdW-DF2_zero_point_change_to_the_top_eV": -0.02, "rev-vdW-DF2_prefactor_over_the_top_at_300_°C_per_s": "7.3e+11", "log10_rate_constant_per_s": {"rev-vdW-DF2": [2.3, 3.9, 5.1], "r²SCAN+rVV10": [2.6, 4.2, 5.4], "optB88-vdW": [2.3, 3.9, 5.1], "RPBE": [-1.4, 0.9, 2.5], "range": [4.0, 3.3, 2.9], "range_without_RPBE": [0.3, 0.3, 0.3]}}}, "in_rev-vdW-DF2": {"apart": {"Co(CH3C(CH2)CH3)Cl*": "Co to 2 Al and 2 Co; C to 1 Co; H to 1 Co; Cl to 1 Co", "CoCl*": "Co to 2 Al and 2 Co", "CH3C(CH2)CH3*": "C to 1 Al and 2 Co; H to 1 Co; C to 1 Co"}, "along_the_path": {"before": {"eV_against_the_top_on_the_structures_mesh": -0.34, "parting_Co1–C5_Å": 1.93, "bonded": "Co to 2 Al and 2 Co; C to 1 Al and 2 Co; H to 1 Co; Cl to 1 Al and 2 Co"}, "top": {"eV_against_the_top_on_the_structures_mesh": 0.0, "parting_Co1–C5_Å": 2.86, "bonded": "Co to 2 Al and 1 Co; C to 1 Al and 2 Co; H to 1 Co; C to 1 Co; Cl to 1 Co"}, "after": {"eV_against_the_top_on_the_structures_mesh": -1.04, "parting_Co1–C5_Å": 4.39, "bonded": "Co to 2 Al and 2 Co; C to 1 Al and 2 Co; H to 1 Co; C to 1 Co"}}, "at_the_top": {"bonds_to_the_slab_Å": {"Co1–Co(s)": [2.23], "Co1–Al(s)": [2.27, 2.59], "C2–Co(s)": [2.07, 2.19], "C2–Al(s)": [2.25], "H4–Co(s)": [1.8], "C5–Co(s)": [2.1], "Cl14–Co(s)": [2.35]}, "own_bonds_Å": {"C2–H4": 1.16, "C2–C5": 1.47, "C5–C6": 1.52, "C5–C10": 1.52, "Co1–Cl14": 2.22}, "bader_charge_e": -1.24, "bader_charges_e": {"Co1": -0.13, "C2": -0.49, "C5": -0.09, "C6": 0.02, "C10": -0.03, "Cl14": -0.55}, "work_function_eV": {"clean": 5.0, "with_it": 4.15}, "d_band_centre_of_the_bonded_atoms_when_clean_eV": -0.72, "moment_of_the_cell_μB": 2.61, "largest_move_of_a_slab_atom_Å": 0.4, "wavenumbers_cm-1": "20 67 81 114 134 164 185 200 209 250 252 260 335 383 423 467 481 744 775 910 958 971 1027 1059 1142 1191 1236 1312 1329 1357 1381 1424 1428 1523 2340 2591 2788 2879 2887 2968 2994 3002", "structure_Å": "Co1 0.00 0.00 1.56; C2 1.69 -3.52 1.57; H3 2.51 -4.16 1.97; H4 0.70 -4.12 1.70; C5 1.66 -2.22 2.25; C6 2.90 -1.82 3.03; H7 3.82 -2.23 2.60; H8 3.01 -0.72 3.06; H9 2.82 -2.18 4.07; C10 0.39 -1.90 3.02; H11 -0.51 -2.38 2.61; H12 0.51 -2.26 4.06; H13 0.19 -0.80 3.22; Cl14 0.19 2.11 2.23; Al(s) 1.39 0.36 -0.19; Al(s) -0.53 -1.92 -0.10; Co(s) -1.29 0.37 -0.22; Al(s) 2.95 -4.30 -0.11; Co(s) 0.43 -4.21 -0.08; Co(s) 1.90 -2.02 0.17; Co(s) 0.35 2.63 -0.06"}}, "doubts": ["Some of these results are doubtful; see the notes after them."], "notes_on_the_results": {"doubts": ["Co(CH3C(CH2)CH3)Cl* has a moment, but r²SCAN+rVV10 would make the whole slab a magnet. So that method ran without spin, and its energy includes rev-vdW-DF2's change with spin, of -0.00 eV.", "CoCl* has a moment, but r²SCAN+rVV10 would make the whole slab a magnet. So that method ran without spin, and its energy includes rev-vdW-DF2's change with spin, of -0.49 eV.", "CoCl* had the program's warning on its electronic state: lower energy magnetic state.", "On a rigid slab the saddle has no imaginary mode, so its lowest one is left out of the rates.", "The top has a moment, but r²SCAN+rVV10 would make the whole slab a magnet. So that method ran without spin, and its energy includes rev-vdW-DF2's change with spin, of -0.29 eV.", "The top had the program's warning on its electronic state: unconfirmed state."]}, "run_times": ["a search for a fragment's poses with the learned potential PET-MAD (78 atoms): 590 s on 16 vCPUs (AMD EPYC).", "a search for a step's saddles with the learned potential PET-MAD (78 atoms): 1,671 s on 16 vCPUs (Intel Xeon).", "rev-vdW-DF2 search for a saddle and its ends in our DFT code, with the learned potential PET-MAD choosing the steps, 2 runs (78 atoms): 1,008 to 4,141 s each on 16 vCPUs (AMD EPYC).", "rev-vdW-DF2 relaxation of a slab in our DFT code (64 atoms): 17 s on 16 vCPUs (AMD EPYC).", "rev-vdW-DF2 single point on a slab in our DFT code, with a search for lower electronic states, 4 runs (64 to 78 atoms): 11 to 512 s each on 16 vCPUs (AMD EPYC, Intel Xeon).", "r²SCAN+rVV10 single point on a slab in our DFT code, with a search for lower electronic states, 2 runs (64 to 78 atoms): 66 to 112 s each on 16 vCPUs (AMD EPYC).", "optB88-vdW single point on a slab in our DFT code, with a search for lower electronic states, 2 runs (64 to 78 atoms): 23 to 759 s each on 16 vCPUs (AMD EPYC).", "RPBE single point on a slab in our DFT code, with a search for lower electronic states, 2 runs (64 to 78 atoms): 18 to 945 s each on 16 vCPUs (AMD EPYC, Intel Xeon).", "searches for saddles and their ends with a learned potential, and not DFT (78 atoms): 34 s on one shared H100.", "rev-vdW-DF2 force constants of an adsorbate by finite differences in our DFT code, 3 runs (78 atoms): 475 to 1,028 s each on 16 vCPUs (AMD EPYC, Intel Xeon)."]}